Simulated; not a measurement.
{"formula": "NbFeSb", "space_group": "F-43m", "property": "formation and cohesive energy", "units": {"formation energy": "eV per atom", "cohesive energy": "eV per atom"}, "notes": ["These energies are for 0 K, without zero-point motion, and without spin–orbit coupling unless their method names it.", "The starting structure is a calculated one from the Materials Project, with 3 atoms in the primitive cell.", "Each ground state has the lowest of a few collinear magnetic orders, which needn't be the real crystal's.", "A method without structure_from relaxed the crystal itself. Its time sums all of its runs on this crystal, with any search of magnetic orders. A method with structure_from starts from that ground state, whose runs its time leaves out, and so does one with relaxed_again_from, which then relaxes the crystal by its own method. Runs on elements and free atoms, which many crystals share, are mostly left out too. Machines differ, so like runs' times can differ severalfold. K-points are counted before symmetry."], "calculated": {"the local density approximation": [{"method": "LDA", "program": "our DFT code", "notes": ["Its PAW files were made for PBE, and in tests two programs' LDA formation energies typically differed by 0.01 eV per atom, and by 0.02 in oxides."], "values": {"formation energy": -0.414}, "magnetic_order": "none", "vCPU_hours": 0.032, "longest_run": "Our DFT code, LDA single point with band energies (3 atoms, 432 k-points, bands at 98 k-points): 6 s on 4 vCPUs (Intel Xeon)"}], "GGAs": [{"method": "AM05", "program": "VASP 6.6.1", "values": {"formation energy": -0.39}, "magnetic_order": "none", "notes_on_the_results": {"notes": ["Its formation energy is from bcc Nb (space group Im-3m), hcp Fe (space group P6_3/mmc, antiferromagnetic in AM05, unlike the real metal; AM05 puts this form 46 meV per atom lower than bcc Fe) and rhombohedral Sb (space group R-3m)."]}}, {"method": "BLYP", "program": "our DFT code", "values": {"formation energy": -0.26}, "magnetic_order": "none", "vCPU_hours": 0.036, "longest_run": "Our DFT code, BLYP single point (3 atoms, 6×6×6 k-mesh, spin-polarised): 6 s on 4 vCPUs (Intel Xeon)"}, {"method": "PBE", "program": "our DFT code", "values": {"formation energy": -0.344}, "magnetic_order": "none", "vCPU_hours": 0.036, "longest_run": "Our DFT code, PBE single point with band energies (3 atoms, 432 k-points, bands at 98 k-points): 7 s on 4 vCPUs (Intel Xeon)"}, {"method": "PBEsol", "program": "our DFT code", "values": {"formation energy": -0.399}, "magnetic_order": "none", "vCPU_hours": 0.033, "longest_run": "Our DFT code, PBEsol single point with band energies (3 atoms, 432 k-points, bands at 98 k-points): 6 s on 4 vCPUs (AMD EPYC)", "notes_on_the_results": {"notes": ["Its formation energy is from bcc Nb (space group Im-3m), hcp Fe (space group P6_3/mmc, antiferromagnetic in PBEsol, unlike the real metal; PBEsol puts this form 37 meV per atom lower than bcc Fe) and rhombohedral Sb (space group R-3m)."]}}, {"method": "revPBE", "program": "our DFT code", "values": {"formation energy": -0.315}, "magnetic_order": "none", "vCPU_hours": 0.036, "longest_run": "Our DFT code, revPBE single point (3 atoms, 6×6×6 k-mesh, spin-polarised): 6 s on 4 vCPUs (Intel Xeon)"}, {"method": "RPBE", "program": "our DFT code", "values": {"formation energy": -0.304}, "magnetic_order": "none", "vCPU_hours": 0.033, "longest_run": "Our DFT code, RPBE relaxation (3 atoms, 7×7×7 k-mesh, 5 steps): 6 s on 4 vCPUs (AMD EPYC)"}], "GGAs with dispersion forces": [{"method": "BEEF-vdW", "program": "VASP 6.6.1", "values": {"formation energy": -0.252}, "magnetic_order": "none"}, {"method": "optB88-vdW", "program": "VASP 6.6.1", "values": {"formation energy": -0.331}, "magnetic_order": "none"}, {"method": "PBE+D3", "program": "our DFT code", "values": {"formation energy": -0.391}, "magnetic_order": "none", "vCPU_hours": 0.034, "longest_run": "Our DFT code, PBE+D3 relaxation (3 atoms, 7×7×7 k-mesh, 5 steps): 7 s on 4 vCPUs (Intel Xeon)"}, {"method": "rev-vdW-DF2", "program": "VASP 6.6.1", "values": {"formation energy": -0.348}, "magnetic_order": "none"}, {"method": "revPBE+D3", "program": "our DFT code", "values": {"formation energy": -0.404}, "magnetic_order": "none", "vCPU_hours": 0.033, "longest_run": "Our DFT code, revPBE+D3 single point (3 atoms, 6×6×6 k-mesh, spin-polarised): 6 s on 4 vCPUs (Intel Xeon)"}, {"method": "rVV10", "program": "VASP 6.6.1", "values": {"formation energy": -0.255}, "magnetic_order": "none"}, {"method": "vdW-DF-cx", "program": "VASP 6.6.1", "values": {"formation energy": -0.37}, "magnetic_order": "none"}, {"method": "vdW-DF2", "program": "VASP 6.6.1", "values": {"formation energy": -0.162}, "magnetic_order": "none"}, {"method": "vdW-DF3-opt2", "program": "VASP 6.6.1", "values": {"formation energy": -0.353}, "magnetic_order": "none"}], "meta-GGAs": [{"method": "LAK", "program": "VASP 6.6.1", "values": {"formation energy": -0.046}, "magnetic_order": "none"}, {"method": "MS2", "program": "VASP 6.6.1", "values": {"formation energy": -0.333}, "magnetic_order": "none"}, {"method": "OFR2", "program": "VASP 6.6.1", "notes": ["In our tests this functional took one or more elements, which it isn't run on, to energies that seem too low by over 0.1 eV per atom. A compound could do the same."], "values": {"formation energy": -0.372}, "magnetic_order": "none"}, {"method": "revTPSS", "program": "VASP 6.6.1", "notes": ["In our tests this functional took one or more elements, which it isn't run on, to energies that seem too low by over 0.1 eV per atom. A compound could do the same."], "values": {"formation energy": -0.348}, "magnetic_order": "none"}, {"method": "r²SCAN", "program": "our DFT code", "values": {"formation energy": -0.256, "cohesive energy": 4.8}, "magnetic_order": "none", "vCPU_hours": 0.043, "longest_run": "Our DFT code, r²SCAN single point (3 atoms, 6×6×6 k-mesh, spin-polarised): 7 s on 4 vCPUs (AMD EPYC)"}, {"method": "r²SCAN", "program": "VASP 6.6.1", "values": {"formation energy": -0.252, "cohesive energy": 4.78}, "magnetic_order": "none"}, {"method": "r²SCAN+D3", "program": "our DFT code", "values": {"formation energy": -0.283}, "magnetic_order": "none", "vCPU_hours": 0.037, "longest_run": "Our DFT code, r²SCAN+D3 relaxation (3 atoms, 7×7×7 k-mesh, 5 steps): 7 s on 4 vCPUs (Intel Xeon)"}, {"method": "r²SCAN+D4", "program": "our DFT code", "values": {"formation energy": -0.274}, "magnetic_order": "none", "vCPU_hours": 0.034, "longest_run": "Our DFT code, r²SCAN+D4 single point (3 atoms, 1,024 k-points): 6 s on 4 vCPUs (AMD EPYC)"}, {"method": "r²SCAN+rVV10", "program": "our DFT code", "values": {"formation energy": -0.271, "cohesive energy": 5.1}, "magnetic_order": "none", "vCPU_hours": 0.044, "longest_run": "Our DFT code, r²SCAN+rVV10 single point (3 atoms, 6×6×6 k-mesh, spin-polarised): 7 s on 4 vCPUs (Intel Xeon)"}, {"method": "r²SCAN+rVV10, corrected for spin–orbit coupling", "program": "our DFT code", "structure_from": "r²SCAN+rVV10", "spin_orbit_shift_from": {"formation energy": "r²SCAN+rVV10+SOC in our DFT code"}, "values": {"formation energy": -0.269}, "vCPU_hours": 0.0067, "longest_run": "Our DFT code, r²SCAN+rVV10+SOC single point with band energies (3 atoms, 6×6×6 k-mesh, bands at 9 k-points): 6 s on 4 vCPUs (AMD EPYC)"}, {"method": "r²SCAN, corrected for spin–orbit coupling", "program": "our DFT code", "structure_from": "r²SCAN", "spin_orbit_shift_from": {"formation energy": "r²SCAN+SOC in our DFT code"}, "values": {"formation energy": -0.254}, "vCPU_hours": 0.0067, "longest_run": "Our DFT code, r²SCAN+SOC single point with band energies (3 atoms, 6×6×6 k-mesh, bands at 9 k-points): 6 s on 4 vCPUs (AMD EPYC)"}], "hybrid functionals": [{"method": "HSE06", "program": "our DFT code", "values": {"formation energy": -0.031}, "magnetic_order": "none", "vCPU_hours": 0.85, "longest_run": "Our DFT code, HSE06 relaxation (3 atoms, 6×6×6 k-mesh, spin-polarised, 6 steps): 42 s on 16 vCPUs (AMD EPYC)"}, {"method": "HSE06+D3", "program": "our DFT code", "values": {"formation energy": -0.12}, "magnetic_order": "none", "vCPU_hours": 1.2, "longest_run": "Our DFT code, HSE06+D3 single point (3 atoms, 6×6×6 k-mesh, spin-polarised): 1.9 min on 16 vCPUs (AMD EPYC)"}, {"method": "HSEsol", "program": "our DFT code", "values": {"formation energy": -0.108}, "magnetic_order": "none", "vCPU_hours": 0.96, "longest_run": "Our DFT code, HSEsol single point (3 atoms, 6×6×6 k-mesh, spin-polarised): 1.9 min on 16 vCPUs (AMD EPYC)"}, {"method": "PBE0", "program": "our DFT code", "values": {"formation energy": -0.063}, "magnetic_order": "none", "vCPU_hours": 0.91, "longest_run": "Our DFT code, PBE0 relaxation (3 atoms, 6×6×6 k-mesh, spin-polarised, 5 steps): 55 s on 16 vCPUs (Intel Xeon)"}, {"method": "r²SCAN0", "program": "our DFT code", "values": {"formation energy": 0.021}, "magnetic_order": "ferrimagnetic", "vCPU_hours": 1.3, "longest_run": "Our DFT code, r²SCAN0 relaxation (3 atoms, 6×6×6 k-mesh, spin-polarised, 4 steps): 82 s on 16 vCPUs (AMD EPYC)"}, {"method": "r²SCANh", "program": "our DFT code", "values": {"formation energy": -0.135}, "magnetic_order": "none", "vCPU_hours": 0.47, "longest_run": "Our DFT code, r²SCANh single point (3 atoms, 6×6×6 k-mesh, spin-polarised): 35 s on 16 vCPUs (AMD EPYC)"}, {"method": "HSE06, corrected for spin–orbit coupling", "program": "our DFT code", "structure_from": "HSE06", "spin_orbit_shift_from": {"formation energy": "r²SCAN+SOC in our DFT code"}, "values": {"formation energy": -0.029}, "vCPU_hours": 0.23, "longest_run": "Our DFT code, HSE06+SOC single point (3 atoms, 4×4×4 k-mesh): 51 s on 16 vCPUs (Intel Xeon)"}]}, "without_a_value": [{"methods": ["B3LYP in our DFT code"], "why": "It ran, and gave no value of this that we count. Its report says: Elemental Sb couldn't be calculated in B3LYP, so there is no formation energy."}, {"methods": ["optB86b-vdW in VASP"], "why": "It ran, and gave no value of this that we count. Its report says: Elemental Fe couldn't be calculated in optB86b-vdW, so there is no formation energy."}, {"methods": ["PBE+U in our DFT code"], "why": "It ran, and gave no value of this that we count."}, {"methods": ["SCAN in VASP"], "why": "Our set-up doesn't run it."}]}